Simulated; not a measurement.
{"formula": "Sr3Pt4Si2", "space_group": "C2/m", "property": "surface energy and work function", "of": {"face": "(0 0 1)", "termination": "Pt, with SrSi at 0.98 Å beneath it as cut"}, "method": {"name": "r²SCAN on a slab", "program": "dft", "known_error": "In our r²SCAN tests, work functions were 0.2 eV too low on average and up to 0.7 (37 faces of 16 crystals), and five elements' mean surface energies within 21% of measurement; compounds' are untested."}, "notes": ["The surface stress is rough: in our test on one face of a metal, it went from 0.8 to 1.9 N/m with the mesh and the thickness.", "The cut breaks 16.4 Sr–Pt (3.45 Å), 8.2 Pt–Pt (2.87 Å), 8.2 Pt–Si (2.48 Å) and 4.1 Sr–Sr (3.44 Å) bonds per nm², for the two new faces together.", "The slab is bare and stoichiometric. A learned potential (PET-OMat) chose its cut and starting positions, from which r²SCAN relaxed it. A reconstruction may have been missed, and no other thickness was tried.", "The values leave out spin–orbit coupling."], "caution": "Some of these results are doubtful; see the notes after them.", "values": {"surface_energy_J_per_m2": 0.88, "work_function_eV": 3.42, "tensile_surface_stress_averaged_over_directions_N_per_m": -0.1, "outer_atoms_move_out_from_slab_middle_A": {"Pt": -0.52}}, "structure": {"cell": {"a": 11.59, "b": 4.211, "c": 9.014, "beta": 112.09}, "sites": [["Sr", "2a", 0, 0, 0], ["Sr", "4i", 0.3911, 0, 0.3073], ["Pt", "4i", 0.1639, 0, 0.4233], ["Pt", "4i", 0.2782, 0, 0.924], ["Si", "4i", 0.3291, 0, 0.6949]], "relaxed_in": "r²SCAN", "starting_structure": "a calculated one from the Alexandria database", "slab": {"atoms": 18, "thickness_A": 16.7, "surface_cell": {"a": 4.21, "b": 6.17, "gamma": 110.0}}}, "ground_state": {"method": "r²SCAN", "program": "dft", "energy_above_hull_meV_per_atom": 47, "magnetic_order": "none"}, "notes_on_the_results": {"notes": ["The final run, on a finer mesh than the relaxation's, leaves forces of up to 0.15 eV/Å, so the moves are rough."]}, "run_times": {"this_property": ["The learned potential PET-OMat, first guess at the structure, which DFT may not use (9 atoms): 9 s on 4 vCPUs (AMD EPYC).", "The learned potential PET-OMat, screening and relaxations of candidate slabs, 3 runs (at most 112 atoms): from 32 s (1 face) to 4.3 min (15 faces) on 16 vCPUs (AMD EPYC), summing to 5.4 min.", "r²SCAN relaxation in a fixed cell, 4 runs (cell with vacuum): from 67 s (18 atoms, 81 k-points, 5 steps) to 4.1 min (54 atoms, 20 k-points, 5 steps) on 16 vCPUs (Intel Xeon), summing to 8.1 min.", "r²SCAN single point, 8 runs: from 10 s (9 atoms, 1,014 k-points) to 2.1 min (54 atoms, 42 k-points, cell with vacuum) on 16 vCPUs, summing to 7.9 min.", "Together these used 5.7 vCPU-hours.", "These runs were for 4 cuts of its faces together."]}}